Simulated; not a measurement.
{"formula": "K2FeNpO6", "space_group": "Fm-3m", "property": "electric field gradients and quadrupole couplings", "method": {"name": "r²SCAN+U (U = 2.5 eV on Fe and 1 eV on Np)", "program": "dft", "known_error": "In our tests on 74 crystals, none a known magnet or with a U, 83 quadrupole couplings lay typically 10% from the measured ones, but small ones can be far off, and in four salts with nearly degenerate d orbitals Fe's Mössbauer splittings were mostly 1.6 to 3 times too large."}, "notes": ["The gradients are for atoms at rest. Vzz is the tensor's principal value of largest size. A coupling is the size of eQVzz/h, for the isotope's tabulated quadrupole moment Q (Stone, IAEA, INDC(NDS)-0833, 2021).", "Spin–orbit coupling is left out, which can move the gradients at and beside Np. In our tests it moved some heavy elements' by next to nothing, and Bi's in Bi₂Se₃ by over half.", "The gradients are those of the magnetic state, whose order, uneven filling of the orbitals or slight distortion can give a site a gradient or an asymmetry that the structure's symmetry forbids. Where it makes a site's atoms differ, the largest is given. An NQR line leaves out the hyperfine field of that order, which would split it.", "The remaining notes are on the crystal's structure and ground state.", "In our tests on oxides, the gap in r²SCAN with a U missed measured ones by 0.5 eV on average, and was about as often too wide as too narrow.", "With spin–orbit coupling a gap in r²SCAN+U is usually too narrow, so it needn't be nearer the real one than the gap without.", "r²SCAN+U can choose the wrong magnetic order, or give one to a crystal that really has none."], "structure": {"cell": {"a": 8.103}, "sites": [["K", "8c", 0.25, 0.25, 0.25], ["Fe", "4a", 0, 0, 0], ["Np", "4b", 0.5, 0.5, 0.5], ["O", "24e", 0.2507, 0, 0]], "relaxed_in": "r²SCAN+U (U = 2.5 eV on Fe and 1 eV on Np)", "starting_structure": "a calculated one from the Alexandria database"}, "values": {"sites": {"K": {"Vzz_1e21_V_per_m2": 0.005, "asymmetry": 0.0, "isotope": "39K", "quadrupole_coupling_size_MHz": 0.0079, "highest_NQR_line_MHz": 0.004}, "Fe": {"Vzz_1e21_V_per_m2": -0.062, "asymmetry": 0.0}, "Np": {"Vzz_1e21_V_per_m2": null}, "O": {"Vzz_1e21_V_per_m2": 6.11, "asymmetry": 0.0, "Vzz_axis": "along ⟨100⟩ (along its bonds to Fe and Np)", "isotope": "17O", "quadrupole_coupling_size_MHz": 3.78, "highest_NQR_line_MHz": 1.13}}}, "ground_state": {"method": "r²SCAN+U", "program": "dft", "energy_above_hull_meV_per_atom": 70, "magnetic_order": "antiferromagnetic"}, "notes_on_the_results": {"notes": ["In 10²¹ V/m², Vzz comes out as −0.23 (asymmetry 0.00) at Np. That isn't given as a value, since the f shell may be partly filled, and this calculation can't be relied on for which of its orbitals are filled.", "Among the atoms of O, Vzz lies along 3 different directions.", "By Löwdin's projections, O's p orbital along the axis of Vzz holds 1.52 electrons, and the two across it 1.68 each on average. These counts move charge from anions to cations, so they compare only between sites with like neighbours, and to about 0.03 electron. In our tests an imbalance of under 0.2 electron followed the gradient poorly."]}, "run_times": {"this_property": ["r²SCAN+U single point with electric field gradients (20 atoms, 216 k-points, spin-polarised): 20 s on 16 vCPUs (AMD EPYC).", "r²SCAN+U single point (20 atoms, 216 k-points, spin-polarised): 40 s on 16 vCPUs (Intel Xeon).", "Together these used 16 vCPU-minutes."]}}